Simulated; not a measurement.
{"material": "amorphous SiO₂/largely crystalline HfO₂ with an oxide layer of Te", "family": "dipole layers between amorphous silica and largely crystalline hafnia", "design": {"dopant": "Te", "codopant": null, "share": 50}, "added_cations_1e14_per_cm2": {"Te": 7.26}, "method": "Learned potentials made this structure. NEP89 quenched the two films, and PET-MAD relaxed them, and then, with every mass set to 25 u, melted the middle of the stack at 5000 K, held it at 3200 K for 4.5 ps, cooled it to 1400 K in 9 ps and then to 100 K, and relaxed it. r²SCAN at 500 eV (PAW, Γ point, dipole correction) then relaxed it for up to 12 steps, towards 0.12 eV/Å. Atoms tagged 0 stayed where the potentials put them, and those tagged 2 moved as one body. The undoped stacks' and crystalline oxides' values were calculated beforehand in the DFT code, with the same PAW files. A threshold shift is the vacuum step of a blank, which is the same stack with a layer of HfO₂, less this stack's.", "check_against_measurements": "This method missed its check: for six elements, differences between mean shifts were 0.32 V off, where 0.25 was allowed and predicting no change gives 0.44. That supports a large change's direction, and not its size. The other quantities are unchecked. No measured shift was compared for Te.", "limits": "There is no silicon channel, gate metal or fixed charge, and the layer was put at the interface by hand. The potentials have no explicit long-range electrostatics. PET-MAD's energies favour large dipoles more than r²SCAN's do, so it probably exaggerates differences between layers. The slab's free faces can set its gap. The melt's height is fixed by an assumed volume for each oxide, which the added thickness mostly repeats.", "note": "This is one small glass. Its step scatters from glass to glass by 0.6 to 1.2 V, depending on the layer, so only the mean of many is a prediction. A state's shares are as the DFT code divides it among the atoms, and another division would give other shares.", "zero_of_the_shifts": "The blank only adds HfO₂ to HfO₂, which should shift nothing, yet its vacuum step lies 0.26 ± 0.05 V from that of the stack with no layer, for an unknown cause. So the zero of these shifts is unsure by about that much, and those from the blank were mostly more negative than the measured ones.", "threshold_shift_of_all_cells_V": {"mean": -0.907, "standard_error": 0.072, "cells": 128, "mean_from_the_stack_with_no_layer": -0.642}, "r2SCAN": {"vacuum_step_hafnia_less_silica_eV": -0.877, "slab_gap_eV": 3.28, "highest_filled_state_shares": {"O": 0.92, "Si": 0.01, "Hf": 0.03, "Te": 0.04}, "lowest_empty_state_shares": {"O": 0.42, "Si": 0.01, "Hf": 0.02, "Te": 0.56}, "threshold_shift_V": -0.768, "largest_force_left_eV_per_angstrom": 0.461, "dopants": {"Te": {"effective_coordination_number": 3.06, "oxygen_bond_angstrom": 1.896, "share_of_its_oxygens_on_Si": 0.39, "share_of_its_oxygens_on_Hf": 0.39}}, "Si_O_Si_bridges": 41, "oxygens_on_one_Si": 14, "O_O_bonds": 0}, "structure_from_the_learned_potentials": {"cell_angstrom": [10.5, 10.5, 30.0], "elements": "O Si Si O O Si Si O O Si O O Si O O O O O Si O O O O O O O O O Si O O Si O O O Si Si O O O Si O O O Si O O Si O O Si Si Si O Si O O O O Si O O Si Si Si O Si Si O O O O O O Hf O Hf Hf O O O O Hf Hf O Hf O O O O O O Hf Hf O O Hf Hf O O Hf O O Hf Hf O O O O Hf Hf O O Hf O O Hf O O O O O Hf O O Hf O Hf O Hf O O O O Hf O O O Hf O O O O Hf Te O O O Te O O O O Te Te Te O Te O O Te O Te O O O O O", "tags": "011101000001011010001111010101010000000011110111101000111001010111011001112211222121221112221211221122122221111211211122121212111222221211221121111111111111111111111111", "positions_angstrom": [[0.079, 10.281, 7.686], [8.407, 2.704, 11.811], [8.719, 9.56, 13.585], [1.356, 3.503, 9.814], [1.404, 2.57, 7.482], [6.985, 2.903, 9.183], [5.028, 10.358, 7.05], [2.867, 2.865, 5.372], [10.083, 4.404, 7.706], [9.795, 4.608, 6.094], [2.537, 8.238, 8.454], [8.282, 2.485, 10.154], [1.362, 2.436, 5.861], [1.461, 9.983, 11.957], [4.082, 0.062, 11.073], [9.0, 10.304, 5.527], [7.899, 6.647, 10.666], [5.268, 10.115, 8.629], [1.043, 3.939, 8.282], [8.203, 4.44, 5.743], [8.555, 9.153, 9.082], [7.202, 10.038, 13.846], [9.756, 2.186, 12.572], [4.686, 0.262, 15.949], [4.459, 1.349, 6.747], [1.25, 1.642, 14.429], [0.972, 0.906, 5.47], [5.71, 5.512, 11.715], [0.024, 10.211, 6.048], [3.7, 3.757, 11.176], [4.045, 9.175, 6.517], [2.825, 0.374, 12.13], [6.815, 3.069, 7.526], [0.403, 8.743, 5.527], [2.076, 5.134, 7.887], [9.358, 0.05, 8.738], [3.682, 5.298, 8.109], [0.218, 3.483, 5.334], [10.279, 6.094, 5.644], [7.656, 1.917, 5.407], [7.164, 5.235, 11.011], [3.402, 0.22, 13.593], [9.335, 9.432, 12.077], [2.218, 1.834, 11.738], [0.621, 7.326, 6.267], [4.11, 5.676, 9.602], [5.882, 1.847, 9.728], [4.66, 0.785, 9.735], [7.204, 1.915, 12.561], [2.228, 7.192, 6.057], [4.209, 5.286, 11.154], [4.264, 2.882, 6.218], [7.805, 0.562, 6.272], [8.265, 0.832, 7.817], [10.192, 1.655, 14.099], [3.377, 1.771, 9.379], [6.751, 4.445, 9.646], [6.435, 10.212, 6.268], [4.238, 3.925, 7.475], [9.7, 7.307, 18.034], [4.31, 6.599, 7.356], [0.447, 8.652, 10.135], [3.308, 7.849, 7.066], [2.627, 2.731, 10.486], [1.158, 7.661, 9.123], [10.079, 0.54, 10.111], [7.058, 3.302, 5.955], [0.078, 9.853, 11.135], [6.51, 9.111, 11.127], [5.545, 3.432, 5.338], [0.199, 7.421, 7.852], [9.718, 0.079, 14.322], [9.688, 7.319, 21.123], [1.654, 7.091, 20.601], [4.152, 3.767, 23.14], [0.27, 3.769, 24.615], [5.519, 9.16, 20.469], [5.269, 5.444, 20.512], [5.567, 5.522, 22.658], [3.037, 5.516, 22.852], [2.711, 0.265, 24.663], [7.241, 8.575, 19.85], [6.815, 2.016, 24.241], [0.247, 5.649, 20.544], [8.289, 5.517, 22.853], [6.816, 9.015, 24.241], [8.136, 4.328, 11.946], [4.31, 0.362, 21.021], [4.534, 1.954, 18.821], [7.961, 7.265, 24.665], [5.52, 3.77, 24.613], [5.564, 2.019, 22.655], [5.758, 0.848, 17.447], [1.566, 9.014, 24.242], [9.869, 8.692, 18.88], [9.914, 3.716, 20.891], [1.566, 5.515, 24.243], [4.153, 7.267, 23.142], [9.252, 3.738, 17.61], [6.465, 6.072, 19.003], [1.566, 2.016, 24.241], [0.27, 0.269, 24.614], [1.336, 6.339, 10.091], [9.403, 3.766, 23.141], [9.402, 7.268, 23.141], [0.269, 7.271, 24.617], [0.315, 2.02, 22.657], [3.284, 6.251, 12.091], [9.528, 0.176, 21.034], [0.197, 1.825, 20.438], [8.356, 10.142, 19.407], [3.038, 9.016, 22.853], [9.707, 1.306, 18.739], [7.763, 4.435, 18.639], [7.961, 0.265, 24.663], [5.542, 3.451, 13.995], [8.67, 1.979, 17.003], [4.292, 3.74, 21.058], [2.711, 7.263, 24.665], [3.038, 2.018, 22.852], [2.065, 9.049, 18.788], [8.288, 9.017, 22.853], [2.708, 0.732, 15.484], [2.712, 3.766, 24.666], [1.493, 4.912, 19.092], [9.402, 0.267, 23.14], [6.796, 0.573, 20.312], [5.675, 2.218, 20.52], [7.636, 0.067, 17.581], [4.151, 0.267, 23.14], [5.519, 0.271, 24.614], [0.317, 5.521, 22.658], [8.288, 2.018, 22.851], [5.519, 7.27, 24.616], [3.011, 0.46, 19.226], [0.316, 9.02, 22.657], [6.804, 3.947, 20.442], [2.089, 2.428, 19.743], [6.816, 5.515, 24.242], [5.566, 9.02, 22.658], [4.624, 7.337, 20.928], [4.151, 5.366, 15.892], [7.962, 3.765, 24.665], [0.67, 8.75, 20.597], [2.289, 8.065, 17.194], [8.819, 8.02, 14.183], [6.987, 2.569, 18.177], [6.33, 7.173, 15.41], [2.696, 3.692, 18.373], [1.506, 0.163, 20.587], [9.379, 6.002, 18.939], [8.551, 7.457, 16.891], [6.877, 5.03, 16.787], [6.132, 1.192, 14.018], [1.338, 6.487, 12.055], [7.007, 8.163, 9.706], [4.774, 9.818, 18.648], [5.44, 6.222, 17.121], [6.885, 1.685, 15.72], [0.627, 7.11, 17.22], [3.863, 4.032, 14.471], [3.493, 2.685, 15.69], [8.098, 6.599, 15.237], [4.216, 4.961, 18.706], [0.834, 4.86, 12.591], [1.91, 9.263, 15.854], [9.411, 2.464, 15.235], [2.345, 0.976, 17.463]]}, "structure_after_r2SCAN": {"cell_angstrom": [10.5, 10.5, 30.0], "elements": "O Si Si O O Si Si O O Si O O Si O O O O O Si O O O O O O O O O Si O O Si O O O Si Si O O O Si O O O Si O O Si O O Si Si Si O Si O O O O Si O O Si Si Si O Si Si O O O O O O Hf O Hf Hf O O O O Hf Hf O Hf O O O O O O Hf Hf O O Hf Hf O O Hf O O Hf Hf O O O O Hf Hf O O Hf O O Hf O O O O O Hf O O Hf O Hf O Hf O O O O Hf O O O Hf O O O O Hf Te O O O Te O O O O Te Te Te O Te O O Te O Te O O O O O", "tags": "011101000001011010001111010101010000000011110111101000111001010111011001112211222121221112221211221122122221111211211122121212111222221211221121111111111111111111111111", "positions_angstrom": [[0.079, 10.281, 7.686], [8.413, 2.797, 11.789], [8.855, 9.711, 13.548], [1.357, 3.511, 9.812], [1.404, 2.57, 7.482], [6.991, 2.937, 9.178], [5.028, 10.358, 7.05], [2.867, 2.865, 5.372], [10.083, 4.404, 7.706], [9.795, 4.608, 6.094], [2.537, 8.238, 8.454], [8.294, 2.528, 10.14], [1.362, 2.436, 5.861], [1.5, 9.969, 11.824], [4.123, 0.106, 11.071], [9.0, 10.304, 5.527], [7.912, 6.719, 10.614], [5.268, 10.115, 8.629], [1.043, 3.939, 8.282], [8.203, 4.44, 5.743], [8.536, 9.179, 9.106], [7.36, 10.228, 13.869], [9.733, 2.292, 12.594], [4.518, 0.212, 15.838], [4.459, 1.349, 6.747], [1.325, 1.939, 14.41], [0.972, 0.906, 5.47], [5.737, 5.564, 11.651], [0.024, 10.211, 6.048], [3.771, 3.698, 11.062], [4.045, 9.175, 6.517], [2.818, 0.39, 12.069], [6.815, 3.069, 7.526], [0.403, 8.743, 5.527], [2.076, 5.134, 7.887], [9.358, 0.05, 8.738], [3.682, 5.298, 8.109], [0.218, 3.483, 5.334], [10.279, 6.094, 5.644], [7.656, 1.917, 5.407], [7.184, 5.302, 10.957], [3.274, 0.188, 13.556], [9.334, 9.61, 12.001], [2.209, 1.847, 11.691], [0.621, 7.326, 6.267], [4.083, 5.692, 9.609], [5.887, 1.874, 9.71], [4.676, 0.807, 9.711], [7.141, 2.077, 12.495], [2.228, 7.192, 6.057], [4.24, 5.234, 11.147], [4.264, 2.882, 6.218], [7.805, 0.562, 6.272], [8.265, 0.832, 7.817], [10.252, 1.8, 14.114], [3.362, 1.728, 9.324], [6.78, 4.492, 9.6], [6.435, 10.212, 6.268], [4.238, 3.925, 7.475], [9.139, 7.754, 17.883], [4.31, 6.599, 7.356], [0.38, 8.658, 10.09], [3.308, 7.849, 7.066], [2.642, 2.718, 10.427], [1.153, 7.67, 9.122], [10.122, 0.606, 10.051], [7.058, 3.302, 5.955], [0.094, 9.904, 11.057], [6.558, 9.184, 11.175], [5.545, 3.432, 5.338], [0.199, 7.421, 7.852], [9.941, 0.174, 14.246], [9.048, 7.762, 20.99], [0.958, 7.442, 20.314], [3.54, 4.175, 23.018], [-0.342, 4.178, 24.493], [4.931, 9.568, 20.34], [4.544, 5.82, 20.245], [4.955, 5.93, 22.536], [2.426, 5.925, 22.73], [2.1, 0.674, 24.541], [6.618, 8.965, 19.631], [6.203, 2.424, 24.119], [-0.491, 6.055, 20.409], [7.677, 5.926, 22.731], [6.204, 9.424, 24.119], [8.171, 4.42, 11.89], [3.725, 0.775, 20.915], [4.017, 2.349, 18.748], [7.349, 7.674, 24.543], [4.909, 4.178, 24.491], [4.953, 2.428, 22.533], [5.19, 1.359, 17.254], [0.955, 9.423, 24.12], [9.28, 9.136, 18.74], [9.255, 4.108, 20.803], [0.954, 5.924, 24.121], [3.541, 7.676, 23.02], [8.726, 4.151, 17.407], [5.545, 6.321, 18.441], [0.954, 2.424, 24.119], [-0.342, 0.678, 24.492], [1.373, 6.381, 10.119], [8.792, 4.175, 23.019], [8.79, 7.677, 23.019], [-0.342, 7.68, 24.495], [-0.296, 2.429, 22.535], [3.29, 6.102, 12.152], [8.948, 0.554, 20.906], [-0.402, 2.23, 20.342], [7.745, 10.554, 19.288], [2.427, 9.424, 22.731], [9.142, 1.716, 18.637], [7.161, 4.857, 18.337], [7.35, 0.674, 24.541], [5.025, 3.546, 13.678], [8.238, 2.347, 16.868], [3.713, 4.13, 20.968], [2.099, 7.672, 24.543], [2.426, 2.427, 22.73], [1.505, 9.458, 18.804], [7.676, 9.426, 22.731], [2.579, 0.629, 15.454], [2.1, 4.174, 24.544], [0.485, 5.185, 18.836], [8.79, 0.676, 23.018], [6.242, 1.01, 20.222], [5.066, 2.623, 20.444], [7.048, 0.56, 17.501], [3.539, 0.676, 23.018], [4.908, 0.68, 24.492], [-0.295, 5.93, 22.536], [7.676, 2.426, 22.729], [4.908, 7.678, 24.494], [2.467, 0.885, 19.123], [-0.295, 9.428, 22.535], [6.134, 4.41, 20.123], [1.462, 2.834, 19.528], [6.205, 5.924, 24.12], [4.955, 9.428, 22.536], [4.041, 7.736, 20.752], [4.007, 5.53, 15.809], [7.35, 4.174, 24.543], [0.056, 9.188, 20.478], [1.885, 8.169, 17.516], [8.974, 8.162, 14.061], [6.411, 3.086, 17.759], [6.264, 7.4, 14.73], [1.878, 4.169, 18.206], [0.917, 0.609, 20.482], [8.65, 6.49, 18.779], [8.122, 7.908, 16.617], [6.72, 5.634, 16.409], [6.083, 1.187, 13.821], [1.398, 6.548, 12.07], [6.987, 8.224, 9.746], [4.188, 10.236, 18.561], [5.225, 6.823, 16.492], [6.621, 1.986, 15.427], [0.122, 7.524, 17.188], [3.532, 3.948, 14.605], [3.721, 2.614, 15.894], [8.018, 6.802, 15.023], [3.143, 5.42, 18.824], [0.734, 4.986, 12.603], [1.992, 9.179, 15.97], [9.368, 2.49, 15.257], [1.954, 1.18, 17.265]]}, "run_times": ["melt and quench of 2 cells with the learned potential PET-MAD, 64 runs (168 atoms): 2,813 to 6,024 s each on 4 vCPUs (AMD EPYC, Intel Xeon).", "r²SCAN relaxation, 128 runs (168 atoms): 122 to 810 s each on 16 vCPUs (AMD EPYC, Intel Xeon).", "HSE06 single point, 4 runs (168 atoms): 427 to 714 s each on 16 vCPUs (AMD EPYC, Intel Xeon)."]}